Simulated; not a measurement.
{"reaction": "[WOF(OH)₂(H₂O)₂] ⇌ [WOF(OH)₃]⁻ + H₂O + H⁺", "what": "Loss of a proton from W(V) with 1 × fluoride, at a net charge of 0", "ligand": {"name": "fluoride", "as_a_neutral_molecule": "HF", "SMILES_without_its_movable_protons,_and_with_its_donors_numbered": "[F-:1]"}, "about": "An equilibrium in water at 25 °C and infinite dilution, of the sort that decides what wet etches, cleans and polishes dissolve and keep in solution. A complex here has one central atom, and is given in its lowest form found, with whatever number of bound waters that has. Ions and ligands are crossed to fill series, so many of these species would really precipitate, polymerise or react further, or form too slowly to be seen, and none of that is considered.", "series": ["Loss of a proton from M(V) with 1 × fluoride, at a net charge of 0", "Loss of a proton from W(V) with 1 × L, at a net charge of 0", "Loss of a proton from W(V) with n × fluoride, at a net charge of 0", "Loss of a proton from W(V) with 1 × fluoride, at a net charge of q"], "method": {"solvent": "There are two models of the water, both inside a continuum. The fuller one gives each solute 12 explicit outer waters, beyond any that are bound to its centre. The other has no outer waters. The continuum has no hydrogen bonds, and hydrates small or highly charged ions too weakly, so without outer waters a reaction that neutralises charge is often too favourable by many powers of ten.", "structures": "The learned potential OrbMol-v2, with a cheap continuum and corrections from DFT, searched the number of bound waters, the donors, the protons' places, the shape and the conformation. The lowest forms were then relaxed in B3LYP-D4 by PySCF, in C-PCM water with SMD's radii, with def2-SVP on H to F, def2-TZVP on heavier atoms (less the main groups' f functions), and diffuse functions on N, chalcogens and halogens. They were ranked by their free energy in ωB97M-V, the main method, less 8 kJ/mol for each bound water, which is our estimate of its gain from outer waters. The lowest was given outer waters, as were any close second and any likely form with one or two more bound waters, which may last only among outer ones. The lowest of those was then taken, by that method and the potential's vibrations, or by DFT's own where those were in doubt. It's used in every method. The model with no outer waters uses the form from which that cluster was begun, which needn't be its own lowest. Except under its clusters, a species is described below as it is with no outer waters.", "outer_waters": "The learned potential searched about 250 arrangements of the outer waters on that form, and B3LYP-D4 relaxed the whole of the likeliest cluster in which the solute keeps its protons and ligands. Its vibrations are from one-sided differences of DFT's forces, less the potential's estimate of their anharmonic error. A solute X has the chemical potential of X(H₂O)₁₂, less that of (H₂O)₁₂ at a twelfth of the liquid's concentration. One minimum so stands for the liquid's many arrangements. Bound waters may come off as it relaxes, which leaves more than 12 outer ones, and those further ones are subtracted at water's own chemical potential. The solute's conformation isn't searched again among the waters, so it may keep an inner hydrogen bond that they would really open. A free ligand, or an ion with only water's ligands, usually has the mean of two or three independent searches. Any CCSD(T) value with outer waters is ωB97M-V's, plus what CCSD(T) changes in the reaction without them, in which each proton is for this counted as H₃O⁺ less H₂O. There is none if a species has another form among the waters.", "free_energies": "All methods share the terms for nuclear motion: a rigid rotor with B3LYP-D4's unscaled harmonic vibrations, from differences of its forces, with Grimme's free-rotor entropy for modes under about 100 cm⁻¹. Small imaginary wavenumbers, which waters' nearly free turns often give, count as real. The terms include the spin's multiplicity and the symmetry number, which for a complex and its clusters is that of its donors on the nearest ideal polyhedron, halved if it's chiral and its ligand isn't. A linear complex has the whole molecule's, if that is larger. Other forms, conformers and orbital degeneracy aren't counted. Solutes are at 1 mol/L, and water is the pure liquid.", "stand_ins": "So it searched again, with a closed-shell element standing in for the centre, for the outer waters of [WOF(OH)₂(H₂O)₂], and for the forms and outer waters of [WOF(OH)₃]⁻. DFT relaxed both results with the real element, and the second was taken if it was clearly lower or a new form.", "energies": "Final energies are single points by PySCF, in the def2-TZVPD basis with density fitting, in SMD's continuum of water at 25 °C, with SMD18's radii for Br and I and at least 2 Å for each metal. Elements past Kr have def2's scalar-relativistic core potentials, and there is no other relativity, no spin–orbit coupling and no counterpoise correction. The second continuum is C-PCM, with 1.2 times the van der Waals radii (1.32 Å for H, and at least 2.4 Å for metals) and no surface tensions. The values in a vacuum are on the same structures. There most ions with two or more negative charges don't bind their last electrons, which only the basis holds in. Open shells are unrestricted. Several fillings of the centre's open shell were tried where its levels lie close.", "water": "With outer waters, a water molecule's chemical potential is the step from (H₂O)₁₂ to (H₂O)₁₃, by the means of about 16 searches of each. Without them, it's that of one molecule in the continuum, at 55.34 mol/L.", "protons": "With outer waters, the proton's chemical potential is calculated, as the step from (H₂O)₁₂ to H⁺(H₂O)₁₂. Without them it isn't calculated: its hydration free energy is −1112.5 kJ/mol, which Tissandier and colleagues derived from measurements (as given by Kelly, Cramer and Truhlar, J. Phys. Chem. B 111, 408).", "properties": "Charges, spins and Wiberg's bond orders are of ωB97M-V's orbitals in SMD, in intrinsic atomic orbitals that are built on the free atoms' Hartree–Fock orbitals. The frontier levels are that calculation's too, where the lowest empty one is often a diffuse state, and the dipole is about the centre of mass.", "tests": "Of 464 species that were searched again with twice the starts, 13 came out over 14 kJ/mol lower with outer waters, which is 2.5 powers of ten in a constant, and 13 as much higher. The largest fall was 25 kJ/mol. Of 925 searches of outer waters on ions that had several, 1 ended over 25 kJ/mol above their middle one, or the lower of two. Such a stray is left out, but wouldn't be noticed in a complex with a ligand, which nearly always has only one. In 189 reactions with no outer waters, ωB97M-V/def2-QZVPPD was 2.9 kJ/mol from the main method on average (4.2% of their free energies' mean size). In 189 reactions with no outer waters, ωB97M-V by Psi4 was 0.9 kJ/mol from the main method on average (1.3% of their free energies' mean size).", "runs": "The runs below include those on rival forms, whose warnings needn't apply to the forms that are used."}, "results": [{"model": "with 12 outer waters", "equation": "[WOF(OH)₂(H₂O)₂] ⇌ [WOF(OH)₃]⁻ + H₂O + H⁺", "known_error": "Against 183 pKa values of complexes and oxoacids that were measured, or follow from measured constants, ωB97M-V's values with 12 outer waters were 1.6 powers of ten off on average (26% of their mean size), with a mean error of −0.3. The other methods' average misses were: PBE0-D3(BJ) 2.2, r²SCAN-D4 2.6, CCSD(T) 2.1 (on 81). Between like-charged cases that differ only in the ion or the ligand, the 1548 changes were off by 55% of their measured mean size, and 90% of the 1221 of a power of ten or more had the right sign. Within one oxidation state, the 563 changes were off by 80% of their measured mean size, and 85% of the 362 of a power of ten or more had the right sign. The check of ωB97M-V, whose marks were 2 powers of ten, 50% and 85%, was missed. For the 50 with this case's charges, the mean error was −1.0, with a standard deviation of 2.2. Too few have this ion or this ligand to give an error for those.", "scatter": "Independent searches of one solute's outer waters scatter by about 6 kJ/mol, which here is a standard deviation of about 1.4 in the value.", "pKa": {"ωB97M-V": 6.1, "PBE0-D3(BJ)": 3.8, "r²SCAN-D4": 4.5}, "agreement": "The 3 methods agree in sign, and span 2.3, or 38% of ωB97M-V's value. They share the structures and the model of the water, whose errors aren't in that spread."}, {"model": "with no outer waters", "equation": "[WOF(OH)₂(H₂O)₂] ⇌ [WOF(OH)₃]⁻ + H₂O + H⁺", "known_error": "Against 184 pKa values of complexes and oxoacids that were measured, or follow from measured constants, ωB97M-V's values with no outer waters were 3.7 powers of ten off on average (61% of their mean size), with a mean error of −1.6. The other methods' average misses were: PBE0-D3(BJ) 3.7, r²SCAN-D4 3.6, LC-ωPBE-D3(BJ) 3.8, CCSD(T) 4.3 (on 98). Between like-charged cases that differ only in the ion or the ligand, the 1583 changes were off by 91% of their measured mean size, and 87% of the 1256 of a power of ten or more had the right sign. Within one oxidation state, the 564 changes were off by 118% of their measured mean size, and 85% of the 363 of a power of ten or more had the right sign. The check of ωB97M-V, whose marks were 2 powers of ten, 50% and 85%, was missed. For the 51 with this case's charges, the mean error was −1.4, with a standard deviation of 3.9. Too few have this ion or this ligand to give an error for those.", "pKa": {"ωB97M-V": -0.4, "PBE0-D3(BJ)": 1.1, "r²SCAN-D4": 1.0, "LC-ωPBE-D3(BJ)": 1.7}, "agreement": "The 4 methods differ in sign, and span 2.1. They share the structures and the model of the water, whose errors aren't in that spread.", "in_another_continuum": {"ωB97M-V in C-PCM": -1.1}}], "free_energy's_parts_kJ_per_mol": {"ωB97M-V energy in a vacuum": 1301.7, "ωB97M-V SMD solvation": -116.7, "the protons' cited hydration": -1112.5, "B3LYP-D4 nuclear motion, with spin and symmetry": -74.8, "total with no outer waters": -2.4, "ωB97M-V change to the model with outer waters": 37.4, "total with 12 outer waters": 35.1}, "species": [{"species": "[WOF(OH)₂(H₂O)₂]", "spin": "doublet", "spins_tried": ["doublet"], "ωB97M-V_⟨S²⟩": 0.754, "coordination_number": 6, "shape": "distorted octahedral", "opposite_each_other": ["F and OH", "H₂O and O", "H₂O and OH"], "bonds_to_the_centre": [{"donor": "F", "B3LYP-D4_lengths_Å": [1.982], "ωB97M-V_bond_orders": [0.54]}, {"donor": "O", "B3LYP-D4_lengths_Å": [1.723], "ωB97M-V_bond_orders": [1.77]}, {"donor": "OH", "B3LYP-D4_lengths_Å": [1.947, 1.967], "ωB97M-V_bond_orders": [0.79, 0.72]}, {"donor": "H₂O", "B3LYP-D4_lengths_Å": [2.192, 2.369], "ωB97M-V_bond_orders": [0.32, 0.2]}], "ωB97M-V_charges_e": {"W": 1.94, "F": -0.63, "H₂O, on average": 0.17, "OH, on average": -0.47, "O": -0.7}, "ωB97M-V_spin_on_the_centre": 0.95, "most_positive_proton": {"on": "O", "ωB97M-V_charge_e": 0.447, "B3LYP-D4_bond_length_Å": 0.974}, "ωB97M-V_levels_eV": {"highest filled": -7.858, "lowest empty": 0.625}, "ωB97M-V_dipole_D": 14.94, "ωB97M-V_SMD_solvation_energy_kJ_per_mol": -201.3, "B3LYP-D4_zero_point_energy_kJ_per_mol": 212.1, "symmetry_number": 0.5, "searched": {"relaxations by the learned potential": 132, "constitutions ranked by DFT": 8, "forms that DFT began to relax": 7}, "other_forms": [{"form": "[WOF(OH)₂(H₂O)]", "spin": "doublet", "shape": "trigonal bipyramidal", "donors": {"F": 1, "O": 1, "OH": 2, "H₂O": 1}, "free_energy_above_it_with_no_outer_waters_kJ_per_mol": {"ωB97M-V": 8.8, "PBE0-D3(BJ)": 4.5, "r²SCAN-D4": 10.8, "LC-ωPBE-D3(BJ)": 6.2}}], "B3LYP-D4_harmonic_wavenumbers_cm⁻¹": "99 102 133 146 162 175 184 211 227 256 260 280 312 344 380 392 435 508 568 574 616 658 814 915 950 1570 1594 3717 3748 3752 3767 3788 3826", "B3LYP-D4_atoms_Å": "W 0.000 0.000 0.000; F -1.819 -0.392 0.683; O -0.010 -2.013 -0.868; O 1.297 0.569 -1.364; O -1.436 0.252 -1.867; O -0.367 1.878 0.361; O 0.978 -0.487 1.333; H -2.218 -0.324 -1.902; H 0.263 2.507 -0.027; H 0.365 -2.129 -1.758; H 1.644 -0.118 -1.956; H -1.014 0.181 -2.739; H -0.842 -2.518 -0.848", "its_clusters_with_outer_waters": [{"hydrogen_bonds_given_to_the_outer_waters": 6, "hydrogen_bonds_taken_from_them": 3, "ωB97M-V_charge_on_them_e": 0.2, "B3LYP-D4_bonds_to_the_centre_Å": {"F": [1.98], "O": [1.727], "OH": [1.958, 1.987], "H₂O": [2.142, 2.342]}, "ωB97M-V_chemical_potential_less_that_with_no_outer_waters_kJ_per_mol": -18.9}], "the_first_cluster's_B3LYP-D4_atoms_Å": "W 0.000 0.000 0.000; F -1.521 -0.243 1.244; O -0.169 -2.103 -0.374; O 0.933 0.243 -1.737; O -1.834 -0.101 -1.452; O -0.414 1.912 0.079; O 1.325 -0.159 1.096; H -2.688 -0.449 -1.079; H -0.182 2.526 -0.653; H 0.095 -2.392 -1.295; H 1.129 -0.581 -2.217; H -1.705 -0.569 -2.316; H -1.054 -2.517 -0.150; O -4.797 1.440 0.548; H -4.976 1.940 -0.284; H -3.990 1.881 0.915; O 1.114 2.097 -3.702; H 0.354 1.862 -4.274; H 1.086 1.414 -2.982; O -5.032 2.893 -1.811; H -4.119 2.731 -2.159; H -5.626 2.529 -2.484; O -2.538 -3.055 0.335; H -2.864 -3.863 -0.089; H -3.194 -2.348 0.117; O -1.507 -1.188 -3.933; H -2.277 -1.657 -4.291; H -1.452 -0.330 -4.428; O -2.477 2.338 -2.634; H -2.259 1.520 -2.129; H -1.778 2.979 -2.374; O -2.558 2.752 1.475; H -1.762 2.459 0.952; H -2.652 3.696 1.281; O 0.624 -2.464 -2.863; H 0.893 -3.300 -3.271; H -0.127 -2.111 -3.401; O -0.169 3.738 -1.997; H 0.136 4.654 -1.932; H 0.392 3.291 -2.686; O -4.161 -0.969 -0.403; H -4.434 -0.098 0.011; H -4.836 -1.169 -1.069; O -1.330 1.335 -4.910; H -1.847 1.777 -4.189; H -1.719 1.632 -5.746; O -2.036 -3.168 3.086; H -2.423 -3.989 3.423; H -2.249 -3.168 2.126"}, {"species": "[WOF(OH)₃]⁻", "spin": "doublet", "spins_tried": ["doublet"], "ωB97M-V_⟨S²⟩": 0.754, "coordination_number": 5, "shape": "distorted trigonal bipyramidal", "opposite_each_other": ["F and OH"], "bonds_to_the_centre": [{"donor": "F", "B3LYP-D4_lengths_Å": [1.989], "ωB97M-V_bond_orders": [0.53]}, {"donor": "O", "B3LYP-D4_lengths_Å": [1.733], "ωB97M-V_bond_orders": [1.67]}, {"donor": "OH", "B3LYP-D4_lengths_Å": [1.976, 1.976, 1.978], "ωB97M-V_bond_orders": [0.7, 0.7, 0.7]}], "ωB97M-V_charges_e": {"W": 1.96, "F": -0.64, "OH, on average": -0.51, "O": -0.78}, "ωB97M-V_spin_on_the_centre": 0.95, "most_positive_proton": {"on": "O", "ωB97M-V_charge_e": 0.39, "B3LYP-D4_bond_length_Å": 0.97}, "ωB97M-V_levels_eV": {"highest filled": -7.411, "lowest empty": 0.856}, "ωB97M-V_dipole_D": 6.27, "ωB97M-V_SMD_solvation_energy_kJ_per_mol": -287.2, "B3LYP-D4_zero_point_energy_kJ_per_mol": 116.8, "symmetry_number": 1, "searched": {"relaxations by the learned potential": 264, "constitutions ranked by DFT": 12, "forms that DFT began to relax": 14}, "other_forms": [{"form": "[WOF(OH)₃(H₂O)]⁻", "spin": "doublet", "shape": "octahedral", "donors": {"F": 1, "O": 1, "OH": 3, "H₂O": 1}, "free_energy_above_it_with_no_outer_waters_kJ_per_mol": {"ωB97M-V": 7.0, "PBE0-D3(BJ)": 13.1, "r²SCAN-D4": 7.5, "LC-ωPBE-D3(BJ)": 10.2}}], "B3LYP-D4_harmonic_wavenumbers_cm⁻¹": "82 194 210 234 246 254 260 345 390 420 496 551 558 609 747 807 901 932 3760 3763 3768", "B3LYP-D4_atoms_Å": "W 0.000 0.000 0.000; F -1.756 0.900 0.246; O 0.626 1.397 1.250; O 0.417 0.365 -1.642; O -1.109 -1.630 0.139; O 1.538 -1.027 0.701; H 1.496 1.210 1.636; H -0.640 -2.470 0.266; H 1.532 -1.987 0.559", "forms_compared_with_outer_waters": {"about": "Each is from its own search, and as DFT left it. Their free energies are by ωB97M-V and the learned potential's vibrations, and are unsure by about 10 kJ/mol. ", "forms": [{"form": "[WOF(OH)₃]⁻", "spin": "doublet", "shape": "trigonal bipyramidal", "donors": {"F": 1, "OH": 3, "O": 1}, "free_energy_kJ_per_mol": 0}, {"form": "[WOF(OH)₃(H₂O)]⁻", "spin": "doublet", "shape": "octahedral", "donors": {"F": 1, "O": 1, "OH": 3, "H₂O": 1}, "free_energy_kJ_per_mol": 13}]}, "its_clusters_with_outer_waters": [{"hydrogen_bonds_given_to_the_outer_waters": 3, "hydrogen_bonds_taken_from_them": 7, "ωB97M-V_charge_on_them_e": -0.28, "B3LYP-D4_bonds_to_the_centre_Å": {"F": [1.998], "O": [1.726], "OH": [1.966, 1.981, 1.999]}, "ωB97M-V_chemical_potential_less_that_with_no_outer_waters_kJ_per_mol": 2.4}], "the_first_cluster's_B3LYP-D4_atoms_Å": "W 0.000 0.000 0.000; F -1.685 1.074 0.027; O 0.641 1.430 1.188; O 0.490 0.169 -1.646; O -1.238 -1.505 0.355; O 1.413 -1.180 0.780; H 1.575 1.426 1.520; H -0.774 -2.357 0.554; H 1.227 -2.133 0.663; O -0.190 -3.715 3.579; H -1.120 -3.561 3.805; H 0.239 -2.824 3.641; O -3.185 -2.674 -1.105; H -2.537 -2.133 -0.585; H -4.035 -2.548 -0.656; O 1.119 -1.310 3.541; H 0.525 -0.552 3.757; H 1.246 -1.230 2.566; O 3.754 -1.638 4.183; H 2.786 -1.461 4.090; H 4.086 -0.932 4.758; O -0.394 3.943 1.440; H -1.026 3.876 2.171; H -0.039 3.025 1.337; O -1.872 -5.067 -0.604; H -2.439 -5.661 -0.090; H -2.429 -4.270 -0.782; O -2.589 -1.010 2.695; H -2.099 -1.262 1.873; H -2.683 -1.829 3.203; O -0.675 0.803 3.667; H -1.409 0.217 3.373; H -0.283 1.136 2.832; O 4.041 -0.847 1.490; H 4.051 -1.193 2.410; H 3.119 -1.020 1.176; O 0.149 -3.825 0.833; H -0.527 -4.378 0.375; H -0.019 -3.917 1.801; O 3.215 1.688 2.065; H 3.620 0.802 1.882; H 3.231 1.774 3.030; O -4.226 0.502 0.938; H -3.913 -0.075 1.663; H -3.386 0.763 0.510"}], "run_times": ["a search by a learned potential (OrbMol-v2, with a cheap continuum), with single points and forces by B3LYP-D4 in C-PCM water in PySCF, 2 runs (12 to 13 atoms): 142 to 199 s each on 8 vCPUs (AMD EPYC).", "relaxation of the likeliest forms by B3LYP-D4 in C-PCM water, in PySCF, 3 runs (12 to 13 atoms): 356 to 498 s each on 8 vCPUs (AMD EPYC).", "a search by a learned potential (OrbMol-v2, with a cheap continuum), with single points by B3LYP-D4 in C-PCM water in PySCF (3 atoms): 18 s on 8 vCPUs (AMD EPYC).", "relaxation of the likeliest forms by B3LYP-D4 in C-PCM water, in PySCF (3 atoms): 17 s on 4 vCPUs (AMD EPYC).", "vibrations by B3LYP-D4 in C-PCM water, in PySCF, 3 runs (3 to 10 atoms): 5 to 324 s each on 4 vCPUs (AMD EPYC).", "def2-TZVPD single points in PySCF, in four functionals in SMD water, and in ωB97M-V also in C-PCM and a vacuum, 7 runs (3 to 13 atoms): 11 to 461 s each on 4 vCPUs (AMD EPYC).", "vibrations by B3LYP-D4 in C-PCM water, in PySCF, 2 runs (12 to 13 atoms): 145 to 241 s each on 16 vCPUs (AMD EPYC, Intel Xeon).", "a search of outer waters by a learned potential (OrbMol-v2, with a cheap continuum), 3 runs (45 to 49 atoms): 564 to 958 s each on 32 vCPUs (AMD EPYC, Intel Xeon).", "relaxation with outer waters by B3LYP-D4 in C-PCM water, in PySCF, 6 runs (45 to 49 atoms): 819 to 1,259 s each on 16 vCPUs (AMD EPYC, Intel Xeon).", "a search of outer waters by a learned potential (OrbMol-v2, with a cheap continuum), with a closed-shell stand-in for the centre, 3 runs (45 to 49 atoms): 698 to 1,675 s each on 32 vCPUs (AMD EPYC, Intel Xeon).", "vibrations with outer waters by B3LYP-D4 in C-PCM water, in PySCF, 5 runs (45 to 49 atoms): 1,318 to 1,919 s each on 32 vCPUs (AMD EPYC, Intel Xeon).", "def2-TZVPD single points in PySCF, in three functionals in SMD water, 3 runs (45 to 49 atoms): 1,175 to 1,351 s each on 16 vCPUs (AMD EPYC, Intel Xeon).", "a search by a learned potential (OrbMol-v2, with a cheap continuum and a closed-shell stand-in for the centre), with single points and forces by B3LYP-D4 in C-PCM water in PySCF (12 atoms): 203 s on 8 vCPUs (Intel Xeon)."]}